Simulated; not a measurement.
{"material": "Si₀.₆₈₇₅Ge₀.₃₁₂₅/Si₀.₃₇₅Ge₀.₅Sn₀.₁₂₅ on Si₀.₂₅Ge₀.₇₅(001)", "family": "junctions of silicon, germanium and tin", "design": {"substrate": "Si0.25Ge0.75", "face": "001", "first": "Si0.6875Ge0.3125", "second": "Si0.375Ge0.5Sn0.125"}, "junction": "Si₀.₆₈₇₅Ge₀.₃₁₂₅/Si₀.₃₇₅Ge₀.₅Sn₀.₁₂₅ on Si₀.₂₅Ge₀.₇₅(001)", "substrate": "Si0.25Ge0.75", "face": "001", "method": "VASP. Each layer is strained to the substrate's lattice and relaxed in r²SCAN+rVV10. Its band edges are HSE06's, plus the shift that spin–orbit coupling gives the valence edge in r²SCAN. A superlattice of the two, relaxed in r²SCAN, lines them up. An alloy's conduction edge is the centre of its lowest unfolded valley. Its valence edge comes from the centre of its cell's three top levels, split again by the standard three-band formula, with its parents' calculated splitting under this strain and the cell's own strength of spin–orbit coupling.", "check_against_measurements": {"summary": "Against 19 measured junctions on (001), the barrier for holes missed by 0.10 eV on average, which passed narrowly. Most were measured by only one laboratory each, 17 have pure silicon as one side, and only three differ in tin, by up to 10%. The four barriers for electrons all join silicon to alloys with at most 35% germanium, so those in germanium-rich or tin alloys are unchecked, as are junctions of germanium with its tin alloys, the (110) face and the gaps.", "properties": {"barrier for holes": {"bar": "met", "least_change_taken_as_resolved": "0.2 eV"}, "barrier for electrons": {"bar": "missed, with only four measured junctions against the six needed, though those were 0.05 eV off on average", "least_change_taken_as_resolved": "0.2 eV"}}}, "limits": "The atoms are at rest and the interfaces abrupt. Each layer is taken as coherent and uniform, whether or not it could be grown so. This method's gaps are mostly too small, by up to about 0.3 eV in cubic III–V compounds, 0.5 in cubic II–VI ones and 0.9 in ZnO, so it can close a narrow gap that is really open. Against the centre of the top levels in cells of 256 atoms, in r²SCAN without spin–orbit coupling, an alloy's valence edge was mostly within 0.04 eV, but up to 0.12 too low in alloys of very unlike anions, whose highest, partly localised level lay up to 0.18 above it. The small cell also mixes the valleys, so the conduction edge can lie 0.3 eV above the cell's lowest level, and is then uncertain by about 0.1.", "definition": "A barrier is the step in energy that a carrier meets in passing from the first layer into the second, as the mean of the superlattice's two interfaces. For electrons it is the second layer's conduction edge less the first's, and for holes the first layer's valence edge less the second's.", "barriers_eV": {"HSE06": {"electrons": 0.353, "holes": -0.309}, "HSE06 with spin–orbit coupling": {"electrons": 0.353, "holes": -0.391}}, "alignment_as_calculated": "of type II, with electrons in the first layer and holes in the second, whose edges lie 0.34 eV apart", "first_layer": {"material": "Si0.6875Ge0.3125", "cell": "one special quasirandom structure of 32 atoms", "unstrained_a_by_Vegards_law_A": 5.5, "mean_strain_in_plane_percent": 1.75, "strain_along_growth_axis_percent": -1.55, "mean_tensile_stress_in_plane_GPa": 3.1, "mean_bond_lengths_A": {"Ge–Ge": 2.447, "Si–Ge": 2.411, "Si–Si": 2.375}, "band_gap_eV": {"HSE06": 0.743, "HSE06 with spin–orbit coupling": 0.73}, "HSE06_valleys_above_conduction_edge_eV": {"Δ": [0.32, 0.32, 0.0], "X": [0.4, 0.41, 0.17], "L": [0.74, 0.75, 0.75, 0.74], "Γ": [1.98]}, "splitting_of_top_two_valence_bands_from_its_parents_under_this_strain_eV": 0.194, "small_cells_own_highest_level_above_the_valence_edge_eV": 0.001, "structure_before_relaxing": {"cell_A": [[7.914, 0.0, 0.0], [0.0, 7.914, 0.0], [0.0, 0.0, 10.823]], "symbols": ["Si", "Si", "Ge", "Si", "Ge", "Si", "Si", "Si", "Si", "Si", "Si", "Si", "Si", "Ge", "Si", "Si", "Ge", "Si", "Ge", "Si", "Si", "Si", "Si", "Si", "Si", "Ge", "Ge", "Ge", "Ge", "Ge", "Si", "Si"], "positions_A": [[0.0, 0.0, 0.676], [1.978, 0.0, 2.029], [1.978, 1.978, 3.382], [0.0, 1.978, 4.735], [0.0, 0.0, 6.088], [1.978, 0.0, 7.44], [1.978, 1.978, 8.793], [0.0, 1.978, 10.146], [0.0, 3.957, 0.676], [1.978, 3.957, 2.029], [1.978, 5.935, 3.382], [0.0, 5.935, 4.735], [0.0, 3.957, 6.088], [1.978, 3.957, 7.44], [1.978, 5.935, 8.793], [0.0, 5.935, 10.146], [3.957, 0.0, 0.676], [5.935, 0.0, 2.029], [5.935, 1.978, 3.382], [3.957, 1.978, 4.735], [3.957, 0.0, 6.088], [5.935, 0.0, 7.44], [5.935, 1.978, 8.793], [3.957, 1.978, 10.146], [3.957, 3.957, 0.676], [5.935, 3.957, 2.029], [5.935, 5.935, 3.382], [3.957, 5.935, 4.735], [3.957, 3.957, 6.088], [5.935, 3.957, 7.44], [5.935, 5.935, 8.793], [3.957, 5.935, 10.146]]}, "structure_after_relaxing": {"cell_A": [[7.914, 0.0, 0.0], [0.0, 7.914, 0.0], [0.0, 0.0, 10.83]], "symbols": ["Si", "Si", "Ge", "Si", "Ge", "Si", "Si", "Si", "Si", "Si", "Si", "Si", "Si", "Ge", "Si", "Si", "Ge", "Si", "Ge", "Si", "Si", "Si", "Si", "Si", "Si", "Ge", "Ge", "Ge", "Ge", "Ge", "Si", "Si"], "positions_A": [[0.004, 0.0, 0.667], [1.945, -0.021, 2.021], [1.973, 1.978, 3.373], [0.005, 1.996, 4.759], [0.009, -0.003, 6.115], [2.001, 0.005, 7.483], [1.972, 1.953, 8.826], [0.008, 1.965, 10.158], [0.028, 3.957, 0.634], [1.977, 3.978, 1.998], [1.949, 5.936, 3.352], [0.029, 5.918, 4.738], [0.005, 3.96, 6.067], [1.946, 3.953, 7.477], [1.976, 5.961, 8.819], [0.003, 5.95, 10.151], [3.952, -0.005, 0.673], [5.968, 0.003, 2.001], [5.94, 1.951, 3.397], [3.952, 1.942, 4.752], [3.95, 0.022, 6.135], [5.915, 0.001, 7.478], [5.942, 1.958, 8.83], [3.949, 1.996, 10.14], [3.928, 3.961, 0.64], [5.935, 3.952, 1.977], [5.966, 5.96, 3.373], [3.927, 5.972, 4.732], [3.954, 3.934, 6.085], [5.969, 3.958, 7.47], [5.938, 5.957, 8.823], [3.953, 5.918, 10.133]]}}, "second_layer": {"material": "Si0.375Ge0.5Sn0.125", "cell": "one special quasirandom structure of 32 atoms", "unstrained_a_by_Vegards_law_A": 5.679, "mean_strain_in_plane_percent": -1.46, "strain_along_growth_axis_percent": 0.92, "mean_tensile_stress_in_plane_GPa": -2.1, "mean_bond_lengths_A": {"Ge–Ge": 2.443, "Ge–Sn": 2.564, "Si–Ge": 2.404, "Si–Si": 2.367, "Si–Sn": 2.533, "Sn–Sn": 2.703}, "band_gap_eV": {"HSE06": 0.787, "HSE06 with spin–orbit coupling": 0.693}, "HSE06_valleys_above_conduction_edge_eV": {"Δ": [0.0, 0.0, 0.16], "X": [0.06, 0.07, 0.21], "L": [0.25, 0.24, 0.24, 0.24], "Γ": [0.87]}, "splitting_of_top_two_valence_bands_from_its_parents_under_this_strain_eV": 0.103, "small_cells_own_highest_level_above_the_valence_edge_eV": 0.032, "structure_before_relaxing": {"cell_A": [[7.914, 0.0, 0.0], [0.0, 7.914, 0.0], [0.0, 0.0, 11.516]], "symbols": ["Ge", "Si", "Si", "Si", "Si", "Si", "Ge", "Si", "Ge", "Ge", "Ge", "Ge", "Si", "Ge", "Si", "Ge", "Ge", "Si", "Ge", "Sn", "Sn", "Si", "Si", "Sn", "Ge", "Ge", "Sn", "Ge", "Si", "Ge", "Ge", "Ge"], "positions_A": [[0.0, 0.0, 0.72], [1.978, 0.0, 2.159], [1.978, 1.978, 3.599], [0.0, 1.978, 5.038], [0.0, 0.0, 6.478], [1.978, 0.0, 7.917], [1.978, 1.978, 9.357], [0.0, 1.978, 10.797], [0.0, 3.957, 0.72], [1.978, 3.957, 2.159], [1.978, 5.935, 3.599], [0.0, 5.935, 5.038], [0.0, 3.957, 6.478], [1.978, 3.957, 7.917], [1.978, 5.935, 9.357], [0.0, 5.935, 10.797], [3.957, 0.0, 0.72], [5.935, 0.0, 2.159], [5.935, 1.978, 3.599], [3.957, 1.978, 5.038], [3.957, 0.0, 6.478], [5.935, 0.0, 7.917], [5.935, 1.978, 9.357], [3.957, 1.978, 10.797], [3.957, 3.957, 0.72], [5.935, 3.957, 2.159], [5.935, 5.935, 3.599], [3.957, 5.935, 5.038], [3.957, 3.957, 6.478], [5.935, 3.957, 7.917], [5.935, 5.935, 9.357], [3.957, 5.935, 10.797]]}, "structure_after_relaxing": {"cell_A": [[7.914, 0.0, 0.0], [0.0, 7.914, 0.0], [0.0, 0.0, 11.462]], "symbols": ["Ge", "Si", "Si", "Si", "Si", "Si", "Ge", "Si", "Ge", "Ge", "Ge", "Ge", "Si", "Ge", "Si", "Ge", "Ge", "Si", "Ge", "Sn", "Sn", "Si", "Si", "Sn", "Ge", "Ge", "Sn", "Ge", "Si", "Ge", "Ge", "Ge"], "positions_A": [[0.017, 0.027, 0.68], [1.929, 0.006, 2.177], [1.843, 1.959, 3.508], [0.035, 1.966, 5.031], [0.027, 0.029, 6.479], [1.826, -0.026, 7.977], [1.846, 1.972, 9.253], [-0.008, 1.983, 10.71], [0.018, 3.925, 0.625], [1.909, 3.945, 2.154], [1.924, 5.947, 3.59], [0.079, 5.951, 5.156], [0.024, 3.931, 6.419], [1.941, 3.99, 7.879], [1.936, 5.952, 9.32], [0.032, 5.93, 10.745], [3.931, -0.054, 0.824], [5.974, 0.056, 2.074], [6.078, 1.96, 3.497], [3.937, 2.058, 4.924], [3.949, -0.056, 6.609], [6.102, 0.015, 7.95], [6.075, 1.975, 9.246], [3.97, 1.96, 10.686], [3.928, 4.017, 0.757], [5.989, 3.899, 2.049], [5.973, 5.945, 3.59], [3.866, 5.834, 5.051], [3.937, 4.002, 6.537], [5.977, 3.955, 7.845], [5.978, 5.953, 9.321], [3.924, 5.96, 10.732]]}}, "superlattice_before_relaxing": {"cell_A": [[7.914, 0.0, 0.0], [0.0, 7.914, 0.0], [0.0, 0.0, 33.438]], "symbols": ["Si", "Si", "Ge", "Si", "Ge", "Si", "Si", "Si", "Si", "Si", "Si", "Si", "Si", "Ge", "Si", "Si", "Ge", "Si", "Ge", "Si", "Si", "Si", "Si", "Si", "Si", "Ge", "Ge", "Ge", "Ge", "Ge", "Si", "Si", "Si", "Si", "Ge", "Si", "Si", "Si", "Si", "Si", "Ge", "Si", "Ge", "Si", "Si", "Ge", "Ge", "Ge", "Ge", "Si", "Si", "Si", "Si", "Si", "Ge", "Si", "Ge", "Ge", "Ge", "Ge", "Si", "Ge", "Si", "Ge", "Ge", "Si", "Ge", "Sn", "Sn", "Si", "Si", "Sn", "Ge", "Ge", "Sn", "Ge", "Si", "Ge", "Ge", "Ge", "Ge", "Si", "Si", "Si", "Ge", "Ge", "Ge", "Ge", "Ge", "Si", "Ge", "Sn", "Ge", "Ge", "Sn", "Ge"], "positions_A": [[0.004, 0.0, 0.667], [1.945, 7.893, 2.021], [1.973, 1.978, 3.373], [0.005, 1.996, 4.759], [0.009, 7.911, 6.115], [2.001, 0.005, 7.483], [1.972, 1.953, 8.826], [0.008, 1.965, 10.158], [0.028, 3.957, 0.634], [1.977, 3.978, 1.998], [1.949, 5.936, 3.352], [0.029, 5.918, 4.738], [0.005, 3.96, 6.067], [1.946, 3.953, 7.477], [1.976, 5.961, 8.819], [0.003, 5.95, 10.151], [3.952, 7.909, 0.673], [5.968, 0.003, 2.001], [5.94, 1.951, 3.397], [3.952, 1.942, 4.752], [3.95, 0.022, 6.135], [5.915, 0.001, 7.478], [5.942, 1.958, 8.83], [3.949, 1.996, 10.14], [3.928, 3.961, 0.64], [5.935, 3.952, 1.977], [5.966, 5.96, 3.373], [3.927, 5.972, 4.732], [3.954, 3.934, 6.085], [5.969, 3.958, 7.47], [5.938, 5.957, 8.823], [3.953, 5.918, 10.133], [0.004, 0.0, 11.497], [1.945, 7.893, 12.851], [1.973, 1.978, 14.203], [0.005, 1.996, 15.589], [0.028, 3.957, 11.464], [1.977, 3.978, 12.827], [1.949, 5.936, 14.182], [0.029, 5.918, 15.568], [3.952, 7.909, 11.503], [5.968, 0.003, 12.831], [5.94, 1.951, 14.227], [3.952, 1.942, 15.582], [3.928, 3.961, 11.469], [5.935, 3.952, 12.807], [5.966, 5.96, 14.203], [3.927, 5.972, 15.561], [0.017, 0.027, 16.925], [1.929, 0.006, 18.422], [1.843, 1.959, 19.753], [0.035, 1.966, 21.276], [0.027, 0.029, 22.724], [1.826, 7.888, 24.222], [1.846, 1.972, 25.497], [7.906, 1.983, 26.955], [0.018, 3.925, 16.87], [1.909, 3.945, 18.399], [1.924, 5.947, 19.835], [0.079, 5.951, 21.401], [0.024, 3.931, 22.664], [1.941, 3.99, 24.124], [1.936, 5.952, 25.565], [0.032, 5.93, 26.99], [3.931, 7.86, 17.069], [5.974, 0.056, 18.318], [6.078, 1.96, 19.742], [3.937, 2.058, 21.169], [3.949, 7.858, 22.854], [6.102, 0.015, 24.195], [6.075, 1.975, 25.491], [3.97, 1.96, 26.93], [3.928, 4.017, 17.002], [5.989, 3.899, 18.294], [5.973, 5.945, 19.835], [3.866, 5.834, 21.296], [3.937, 4.002, 22.782], [5.977, 3.955, 24.09], [5.978, 5.953, 25.566], [3.924, 5.96, 26.976], [0.017, 0.027, 28.387], [1.929, 0.006, 29.884], [1.843, 1.959, 31.216], [0.035, 1.966, 32.738], [0.018, 3.925, 28.333], [1.909, 3.945, 29.862], [1.924, 5.947, 31.297], [0.079, 5.951, 32.863], [3.931, 7.86, 28.531], [5.974, 0.056, 29.781], [6.078, 1.96, 31.204], [3.937, 2.058, 32.632], [3.928, 4.017, 28.465], [5.989, 3.899, 29.756], [5.973, 5.945, 31.298], [3.866, 5.834, 32.758]]}, "superlattice_after_relaxing": {"cell_A": [[7.914, 0.0, 0.0], [0.0, 7.914, 0.0], [0.0, 0.0, 33.438]], "symbols": ["Si", "Si", "Ge", "Si", "Ge", "Si", "Si", "Si", "Si", "Si", "Si", "Si", "Si", "Ge", "Si", "Si", "Ge", "Si", "Ge", "Si", "Si", "Si", "Si", "Si", "Si", "Ge", "Ge", "Ge", "Ge", "Ge", "Si", "Si", "Si", "Si", "Ge", "Si", "Si", "Si", "Si", "Si", "Ge", "Si", "Ge", "Si", "Si", "Ge", "Ge", "Ge", "Ge", "Si", "Si", "Si", "Si", "Si", "Ge", "Si", "Ge", "Ge", "Ge", "Ge", "Si", "Ge", "Si", "Ge", "Ge", "Si", "Ge", "Sn", "Sn", "Si", "Si", "Sn", "Ge", "Ge", "Sn", "Ge", "Si", "Ge", "Ge", "Ge", "Ge", "Si", "Si", "Si", "Ge", "Ge", "Ge", "Ge", "Ge", "Si", "Ge", "Sn", "Ge", "Ge", "Sn", "Ge"], "positions_A": [[0.029, 0.06, 0.656], [1.919, 7.911, 2.081], [1.975, 1.977, 3.439], [-0.007, 1.995, 4.791], [0.002, 7.916, 6.151], [2.003, 0.004, 7.504], [1.974, 1.952, 8.847], [0.005, 1.962, 10.179], [0.055, 3.895, 0.632], [1.956, 3.958, 2.057], [1.913, 5.935, 3.386], [0.026, 5.917, 4.792], [-0.002, 3.954, 6.101], [1.947, 3.951, 7.496], [1.975, 5.959, 8.838], [-0.001, 5.951, 10.168], [3.928, 7.845, 0.779], [5.991, 0.001, 2.01], [5.937, 1.951, 3.408], [3.962, 1.941, 4.788], [3.954, 0.014, 6.154], [5.911, -0.001, 7.506], [5.939, 1.957, 8.852], [3.951, 1.998, 10.155], [3.897, 4.022, 0.723], [5.952, 3.955, 1.98], [6.001, 5.96, 3.389], [3.931, 5.974, 4.726], [3.958, 3.941, 6.103], [5.967, 3.958, 7.498], [5.938, 5.956, 8.843], [3.956, 5.913, 10.142], [-0.001, -0.006, 11.519], [1.961, 7.883, 12.843], [1.977, 1.972, 14.17], [0.034, 1.958, 15.563], [0.024, 3.961, 11.477], [1.977, 3.985, 12.827], [1.966, 5.939, 14.188], [0.04, 5.953, 15.543], [3.957, 7.906, 11.499], [5.952, 0.001, 12.847], [5.934, 1.946, 14.249], [3.92, 1.967, 15.576], [3.931, 3.962, 11.483], [5.935, 3.952, 12.83], [5.949, 5.964, 14.229], [3.917, 5.947, 15.62], [0.037, -0.009, 16.955], [1.946, 0.016, 18.436], [1.828, 1.961, 19.762], [0.035, 1.965, 21.285], [0.025, 0.017, 22.702], [1.82, 7.886, 24.203], [1.837, 1.975, 25.473], [7.903, 1.993, 26.94], [0.033, 3.962, 16.859], [1.916, 3.933, 18.399], [1.957, 5.944, 19.823], [0.069, 5.952, 21.345], [0.021, 3.943, 22.639], [1.937, 3.995, 24.099], [1.932, 5.951, 25.543], [0.03, 5.921, 26.972], [3.919, 7.975, 17.03], [5.963, 0.078, 18.3], [6.097, 1.959, 19.743], [3.94, 2.061, 21.151], [3.952, 7.868, 22.846], [6.108, 0.015, 24.179], [6.083, 1.979, 25.467], [3.972, 1.959, 26.895], [3.924, 3.899, 16.981], [5.991, 3.876, 18.272], [5.94, 5.944, 19.79], [3.873, 5.835, 21.303], [3.941, 3.997, 22.771], [5.98, 3.957, 24.07], [5.98, 5.951, 25.543], [3.924, 5.962, 26.94], [0.012, 0.029, 28.35], [1.928, 0.008, 29.829], [1.866, 1.945, 31.168], [0.039, 1.968, 32.646], [0.015, 3.927, 28.34], [1.937, 3.95, 29.842], [1.935, 5.969, 31.256], [0.097, 5.942, 32.825], [3.935, 7.857, 28.492], [5.975, 0.054, 29.747], [6.048, 1.952, 31.174], [3.925, 1.979, 32.651], [3.931, 4.021, 28.421], [5.964, 3.907, 29.748], [5.966, 5.958, 31.287], [3.853, 5.924, 32.753]]}, "run_times": ["r²SCAN+rVV10 relaxation of a strained layer in VASP, 2 runs (32 atoms): 957 to 2,063 s each on 16 vCPUs (AMD EPYC, Intel Xeon).", "r²SCAN and HSE06 levels of a strained layer in VASP, 2 runs (32 atoms): 1,001 to 2,445 s each on 16 vCPUs (AMD EPYC, Intel Xeon).", "r²SCAN levels of a strained layer, without and with spin–orbit coupling, in VASP, 2 runs (32 atoms): 406 to 645 s each on 16 vCPUs (Intel Xeon).", "r²SCAN relaxation of the superlattice in VASP (96 atoms): 592 s on 60 vCPUs (AMD EPYC)."]}